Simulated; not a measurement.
{"series": "Core levels after adsorption of Ta(NMe2)5 on hydroxylated HfO₂", "what_changes": "its form and face", "about": "These values are gathered from the members' own records, and the series may have further members that aren't given here. A pair of members is compared in the methods that have both. The methods disagree on it if two put it in opposite orders, each by more than any stated margin, and it's otherwise too close to tell if one is within that margin. Signs are counted likewise. A percentage is null where the mean size is within the margin. Agreement between methods doesn't show that they're right.", "quantities": [{"quantity": "Ta 4f7/2 binding energy from the clean face's vacuum level, in eV", "methods_and_checks": ["Plane-wave PAW DFT in VASP 6.6.1, as the difference of total energies with and without a core hole, corrected on a surface for the hole's periodic images. Each functional takes the same structure, which r²SCAN+rVV10 in our DFT code relaxed, mostly from a learned potential's proposal. Each element's binding energies are tied to one measured line, so the functionals' agreement on their size shows little, and it's their changes between members that test them. The runs have a frozen core, and on our test molecules r²SCAN's 2p shifts of Al, Si, P and S were on average 6 to 7% larger than all-electron PySCF's, by up to 0.6 eV, and some metals' were off by as large a share or more. A small shift whose initial- and final-state parts nearly cancel can be off by a larger one. A member with unlike atoms of an element gives the sort that its note names. Unless the quantity names an element, that atom can be of another element from one member to the next, as the one that binds comes first. Outside metals each face has its own zero, its vacuum level, so a change of binding energy between faces includes that of their potentials, and spectra wouldn't show it as it stands. Members can differ in their site and coverage, and their own records have the known errors."], "members": [{"member": "hydroxylated monoclinic HfO₂(-111), with 2.3 terminal OH and 2.3 bridging OH per nm²", "note": "4f7/2 of Ta in Ta(NMe2)5, bonded to 5 N, and to O of the surface; its sort is unchecked against measurements", "r²SCAN": 29.17, "HSE06": 29.14, "PBEsol": 28.63}, {"member": "amorphous HfO₂ with 6.7 OH per nm²", "note": "4f7/2 of Ta in Ta(NMe2)5, bonded to 5 N, and to O of the surface; its sort is unchecked against measurements", "r²SCAN": 29.4, "HSE06": 29.43, "PBEsol": 28.83}], "agreement": {"margin": 0.1, "all methods": {"on_each_member's_sign": {"agree": 2, "disagree": 0}, "on_each_pair's_order": {"agree": 1, "disagree": 0}}, "HSE06 against r²SCAN": {"on_each_member's_sign": {"agree": 2, "disagree": 0}, "on_each_pair's_order": {"agree": 1, "disagree": 0}, "mean_difference": 0.0, "mean_absolute_difference_as_percent_of_the_mean_size": 0.1, "mean_absolute_difference_in_changes_between_members_as_percent_of_their_mean_size": 26.1}, "PBEsol against r²SCAN": {"on_each_member's_sign": {"agree": 2, "disagree": 0}, "on_each_pair's_order": {"agree": 1, "disagree": 0}, "mean_difference": -0.555, "mean_absolute_difference_as_percent_of_the_mean_size": 1.9, "mean_absolute_difference_in_changes_between_members_as_percent_of_their_mean_size": 13.0}}}, {"quantity": "shift from free Ta(NMe2)5's Ta bonded to 5 N, in eV", "methods_and_checks": ["Plane-wave PAW DFT in VASP 6.6.1, as the difference of total energies with and without a core hole, corrected on a surface for the hole's periodic images. Each functional takes the same structure, which r²SCAN+rVV10 in our DFT code relaxed, mostly from a learned potential's proposal. Each element's binding energies are tied to one measured line, so the functionals' agreement on their size shows little, and it's their changes between members that test them. The runs have a frozen core, and on our test molecules r²SCAN's 2p shifts of Al, Si, P and S were on average 6 to 7% larger than all-electron PySCF's, by up to 0.6 eV, and some metals' were off by as large a share or more. A small shift whose initial- and final-state parts nearly cancel can be off by a larger one. A member with unlike atoms of an element gives the sort that its note names. Unless the quantity names an element, that atom can be of another element from one member to the next, as the one that binds comes first. Outside metals each face has its own zero, its vacuum level, so a change of binding energy between faces includes that of their potentials, and spectra wouldn't show it as it stands. Members can differ in their site and coverage, and their own records have the known errors."], "members": [{"member": "hydroxylated monoclinic HfO₂(-111), with 2.3 terminal OH and 2.3 bridging OH per nm²", "note": "4f7/2 of Ta in Ta(NMe2)5, bonded to 5 N, and to O of the surface; counted from free Ta(NMe2)5's Ta bonded to 5 N; its sort is unchecked against measurements", "r²SCAN": -0.2, "HSE06": -0.2, "PBEsol": -0.27}, {"member": "amorphous HfO₂ with 6.7 OH per nm²", "note": "4f7/2 of Ta in Ta(NMe2)5, bonded to 5 N, and to O of the surface; counted from free Ta(NMe2)5's Ta bonded to 5 N; its sort is unchecked against measurements", "r²SCAN": 0.02, "HSE06": 0.09, "PBEsol": -0.07}], "agreement": {"margin": 0.1, "all methods": {"on_each_member's_sign": {"agree": 1, "disagree": 0, "too_close_to_tell": 1}, "on_each_pair's_order": {"agree": 1, "disagree": 0}}, "HSE06 against r²SCAN": {"on_each_member's_sign": {"agree": 1, "disagree": 0, "too_close_to_tell": 1}, "on_each_pair's_order": {"agree": 1, "disagree": 0}, "mean_difference": 0.035, "mean_absolute_difference_as_percent_of_the_mean_size": 31.8, "mean_absolute_difference_in_changes_between_members_as_percent_of_their_mean_size": 31.8}, "PBEsol against r²SCAN": {"on_each_member's_sign": {"agree": 1, "disagree": 0, "too_close_to_tell": 1}, "on_each_pair's_order": {"agree": 1, "disagree": 0}, "mean_difference": -0.08, "mean_absolute_difference_as_percent_of_the_mean_size": 72.7, "mean_absolute_difference_in_changes_between_members_as_percent_of_their_mean_size": 9.1}}}, {"quantity": "N 1s binding energy from the clean face's vacuum level, in eV", "methods_and_checks": ["Plane-wave PAW DFT in VASP 6.6.1, as the difference of total energies with and without a core hole, corrected on a surface for the hole's periodic images. Each functional takes the same structure, which r²SCAN+rVV10 in our DFT code relaxed, mostly from a learned potential's proposal. Each element's binding energies are tied to one measured line, so the functionals' agreement on their size shows little, and it's their changes between members that test them. The runs have a frozen core, and on our test molecules r²SCAN's 2p shifts of Al, Si, P and S were on average 6 to 7% larger than all-electron PySCF's, by up to 0.6 eV, and some metals' were off by as large a share or more. A small shift whose initial- and final-state parts nearly cancel can be off by a larger one. A member with unlike atoms of an element gives the sort that its note names. Unless the quantity names an element, that atom can be of another element from one member to the next, as the one that binds comes first. Outside metals each face has its own zero, its vacuum level, so a change of binding energy between faces includes that of their potentials, and spectra wouldn't show it as it stands. Members can differ in their site and coverage, and their own records have the known errors."], "members": [{"member": "hydroxylated monoclinic HfO₂(-111), with 2.3 terminal OH and 2.3 bridging OH per nm²", "note": "1s of N in Ta(NMe2)5, bonded to 2 C and Ta; its sort is unchecked against measurements", "r²SCAN": 402.15, "HSE06": 402.17, "PBEsol": 402.31}, {"member": "amorphous HfO₂ with 6.7 OH per nm²", "note": "1s of N in Ta(NMe2)5, bonded to 2 C and Ta, and to Hf of the surface; its sort is unchecked against measurements", "r²SCAN": 402.59, "HSE06": 402.72, "PBEsol": 402.7}], "agreement": {"margin": 0.1, "all methods": {"on_each_member's_sign": {"agree": 2, "disagree": 0}, "on_each_pair's_order": {"agree": 1, "disagree": 0}}, "HSE06 against r²SCAN": {"on_each_member's_sign": {"agree": 2, "disagree": 0}, "on_each_pair's_order": {"agree": 1, "disagree": 0}, "mean_difference": 0.075, "mean_absolute_difference_as_percent_of_the_mean_size": 0.0, "mean_absolute_difference_in_changes_between_members_as_percent_of_their_mean_size": 25.0}, "PBEsol against r²SCAN": {"on_each_member's_sign": {"agree": 2, "disagree": 0}, "on_each_pair's_order": {"agree": 1, "disagree": 0}, "mean_difference": 0.135, "mean_absolute_difference_as_percent_of_the_mean_size": 0.0, "mean_absolute_difference_in_changes_between_members_as_percent_of_their_mean_size": 11.4}}}, {"quantity": "shift from free Ta(NMe2)5's N bonded to 2 C and Ta, in eV", "methods_and_checks": ["Plane-wave PAW DFT in VASP 6.6.1, as the difference of total energies with and without a core hole, corrected on a surface for the hole's periodic images. Each functional takes the same structure, which r²SCAN+rVV10 in our DFT code relaxed, mostly from a learned potential's proposal. Each element's binding energies are tied to one measured line, so the functionals' agreement on their size shows little, and it's their changes between members that test them. The runs have a frozen core, and on our test molecules r²SCAN's 2p shifts of Al, Si, P and S were on average 6 to 7% larger than all-electron PySCF's, by up to 0.6 eV, and some metals' were off by as large a share or more. A small shift whose initial- and final-state parts nearly cancel can be off by a larger one. A member with unlike atoms of an element gives the sort that its note names. Unless the quantity names an element, that atom can be of another element from one member to the next, as the one that binds comes first. Outside metals each face has its own zero, its vacuum level, so a change of binding energy between faces includes that of their potentials, and spectra wouldn't show it as it stands. Members can differ in their site and coverage, and their own records have the known errors."], "members": [{"member": "hydroxylated monoclinic HfO₂(-111), with 2.3 terminal OH and 2.3 bridging OH per nm²", "note": "1s of N in Ta(NMe2)5, bonded to 2 C and Ta; counted from free Ta(NMe2)5's N bonded to 2 C and Ta (the mean of 5 such atoms, at 402.88 eV in r²SCAN, which lie from 402.74 to 403.32); its sort is unchecked against measurements", "r²SCAN": -0.73, "HSE06": -0.77, "PBEsol": -0.74}, {"member": "amorphous HfO₂ with 6.7 OH per nm²", "note": "1s of N in Ta(NMe2)5, bonded to 2 C and Ta, and to Hf of the surface; counted from free Ta(NMe2)5's N bonded to 2 C and Ta (the mean of 5 such atoms, at 402.88 eV in r²SCAN, which lie from 402.74 to 403.32); its sort is unchecked against measurements", "r²SCAN": -0.29, "HSE06": -0.22, "PBEsol": -0.36}], "agreement": {"margin": 0.1, "all methods": {"on_each_member's_sign": {"agree": 2, "disagree": 0}, "on_each_pair's_order": {"agree": 1, "disagree": 0}}, "HSE06 against r²SCAN": {"on_each_member's_sign": {"agree": 2, "disagree": 0}, "on_each_pair's_order": {"agree": 1, "disagree": 0}, "mean_difference": 0.015, "mean_absolute_difference_as_percent_of_the_mean_size": 10.8, "mean_absolute_difference_in_changes_between_members_as_percent_of_their_mean_size": 25.0}, "PBEsol against r²SCAN": {"on_each_member's_sign": {"agree": 2, "disagree": 0}, "on_each_pair's_order": {"agree": 1, "disagree": 0}, "mean_difference": -0.04, "mean_absolute_difference_as_percent_of_the_mean_size": 7.8, "mean_absolute_difference_in_changes_between_members_as_percent_of_their_mean_size": 13.6}}}, {"quantity": "C 1s binding energy from the clean face's vacuum level, in eV", "methods_and_checks": ["Plane-wave PAW DFT in VASP 6.6.1, as the difference of total energies with and without a core hole, corrected on a surface for the hole's periodic images. Each functional takes the same structure, which r²SCAN+rVV10 in our DFT code relaxed, mostly from a learned potential's proposal. Each element's binding energies are tied to one measured line, so the functionals' agreement on their size shows little, and it's their changes between members that test them. The runs have a frozen core, and on our test molecules r²SCAN's 2p shifts of Al, Si, P and S were on average 6 to 7% larger than all-electron PySCF's, by up to 0.6 eV, and some metals' were off by as large a share or more. A small shift whose initial- and final-state parts nearly cancel can be off by a larger one. A member with unlike atoms of an element gives the sort that its note names. Unless the quantity names an element, that atom can be of another element from one member to the next, as the one that binds comes first. Outside metals each face has its own zero, its vacuum level, so a change of binding energy between faces includes that of their potentials, and spectra wouldn't show it as it stands. Members can differ in their site and coverage, and their own records have the known errors."], "members": [{"member": "hydroxylated monoclinic HfO₂(-111), with 2.3 terminal OH and 2.3 bridging OH per nm²", "note": "1s of C in Ta(NMe2)5, bonded to 3 H and N; its sort is unchecked against measurements", "r²SCAN": 290.27, "HSE06": 290.26, "PBEsol": 290.23}, {"member": "amorphous HfO₂ with 6.7 OH per nm²", "note": "1s of C in Ta(NMe2)5, bonded to 3 H and N; its sort is unchecked against measurements", "r²SCAN": 290.0, "HSE06": 290.08, "PBEsol": 289.92}], "agreement": {"margin": 0.1, "all methods": {"on_each_member's_sign": {"agree": 2, "disagree": 0}, "on_each_pair's_order": {"agree": 1, "disagree": 0}}, "HSE06 against r²SCAN": {"on_each_member's_sign": {"agree": 2, "disagree": 0}, "on_each_pair's_order": {"agree": 1, "disagree": 0}, "mean_difference": 0.035, "mean_absolute_difference_as_percent_of_the_mean_size": 0.0, "mean_absolute_difference_in_changes_between_members_as_percent_of_their_mean_size": 33.3}, "PBEsol against r²SCAN": {"on_each_member's_sign": {"agree": 2, "disagree": 0}, "on_each_pair's_order": {"agree": 1, "disagree": 0}, "mean_difference": -0.06, "mean_absolute_difference_as_percent_of_the_mean_size": 0.0, "mean_absolute_difference_in_changes_between_members_as_percent_of_their_mean_size": 14.8}}}, {"quantity": "shift from free Ta(NMe2)5's C bonded to 3 H and N, in eV", "methods_and_checks": ["Plane-wave PAW DFT in VASP 6.6.1, as the difference of total energies with and without a core hole, corrected on a surface for the hole's periodic images. Each functional takes the same structure, which r²SCAN+rVV10 in our DFT code relaxed, mostly from a learned potential's proposal. Each element's binding energies are tied to one measured line, so the functionals' agreement on their size shows little, and it's their changes between members that test them. The runs have a frozen core, and on our test molecules r²SCAN's 2p shifts of Al, Si, P and S were on average 6 to 7% larger than all-electron PySCF's, by up to 0.6 eV, and some metals' were off by as large a share or more. A small shift whose initial- and final-state parts nearly cancel can be off by a larger one. A member with unlike atoms of an element gives the sort that its note names. Unless the quantity names an element, that atom can be of another element from one member to the next, as the one that binds comes first. Outside metals each face has its own zero, its vacuum level, so a change of binding energy between faces includes that of their potentials, and spectra wouldn't show it as it stands. Members can differ in their site and coverage, and their own records have the known errors."], "members": [{"member": "hydroxylated monoclinic HfO₂(-111), with 2.3 terminal OH and 2.3 bridging OH per nm²", "note": "1s of C in Ta(NMe2)5, bonded to 3 H and N; counted from free Ta(NMe2)5's C bonded to 3 H and N; its sort is unchecked against measurements", "r²SCAN": -0.4, "HSE06": -0.42, "PBEsol": -0.42}, {"member": "amorphous HfO₂ with 6.7 OH per nm²", "note": "1s of C in Ta(NMe2)5, bonded to 3 H and N; counted from free Ta(NMe2)5's C bonded to 3 H and N; its sort is unchecked against measurements", "r²SCAN": -0.67, "HSE06": -0.61, "PBEsol": -0.73}], "agreement": {"margin": 0.1, "all methods": {"on_each_member's_sign": {"agree": 2, "disagree": 0}, "on_each_pair's_order": {"agree": 1, "disagree": 0}}, "HSE06 against r²SCAN": {"on_each_member's_sign": {"agree": 2, "disagree": 0}, "on_each_pair's_order": {"agree": 1, "disagree": 0}, "mean_difference": 0.02, "mean_absolute_difference_as_percent_of_the_mean_size": 7.5, "mean_absolute_difference_in_changes_between_members_as_percent_of_their_mean_size": 29.6}, "PBEsol against r²SCAN": {"on_each_member's_sign": {"agree": 2, "disagree": 0}, "on_each_pair's_order": {"agree": 1, "disagree": 0}, "mean_difference": -0.04, "mean_absolute_difference_as_percent_of_the_mean_size": 7.5, "mean_absolute_difference_in_changes_between_members_as_percent_of_their_mean_size": 14.8}}}, {"quantity": "shift from the substrate's own line, of a surface atom that the species has changed, in eV", "methods_and_checks": ["Plane-wave PAW DFT in VASP 6.6.1, as the difference of total energies with and without a core hole, corrected on a surface for the hole's periodic images. Each functional takes the same structure, which r²SCAN+rVV10 in our DFT code relaxed, mostly from a learned potential's proposal. Each element's binding energies are tied to one measured line, so the functionals' agreement on their size shows little, and it's their changes between members that test them. The runs have a frozen core, and on our test molecules r²SCAN's 2p shifts of Al, Si, P and S were on average 6 to 7% larger than all-electron PySCF's, by up to 0.6 eV, and some metals' were off by as large a share or more. A small shift whose initial- and final-state parts nearly cancel can be off by a larger one. A member with unlike atoms of an element gives the sort that its note names. Unless the quantity names an element, that atom can be of another element from one member to the next, as the one that binds comes first. Outside metals each face has its own zero, its vacuum level, so a change of binding energy between faces includes that of their potentials, and spectra wouldn't show it as it stands. Members can differ in their site and coverage, and their own records have the known errors."], "members": [{"member": "hydroxylated monoclinic HfO₂(-111), with 2.3 terminal OH and 2.3 bridging OH per nm²", "note": "1s of surface O bonded to H and Hf, and to Ta of the species; its sort is unchecked against measurements", "r²SCAN": 0.74, "HSE06": 0.71, "PBEsol": 0.57}, {"member": "amorphous HfO₂ with 6.7 OH per nm²", "note": "4f7/2 of surface Hf bonded to 6 O, and to N of the species; its sort is unchecked against measurements", "r²SCAN": 0.54, "HSE06": 0.61, "PBEsol": 0.46}], "agreement": {"margin": 0.1, "all methods": {"on_each_member's_sign": {"agree": 2, "disagree": 0}, "on_each_pair's_order": {"agree": 0, "disagree": 0, "too_close_to_tell": 1}}, "HSE06 against r²SCAN": {"on_each_member's_sign": {"agree": 2, "disagree": 0}, "on_each_pair's_order": {"agree": 0, "disagree": 0, "too_close_to_tell": 1}, "mean_difference": 0.02, "mean_absolute_difference_as_percent_of_the_mean_size": 7.8, "mean_absolute_difference_in_changes_between_members_as_percent_of_their_mean_size": 50.0}, "PBEsol against r²SCAN": {"on_each_member's_sign": {"agree": 2, "disagree": 0}, "on_each_pair's_order": {"agree": 1, "disagree": 0}, "mean_difference": -0.125, "mean_absolute_difference_as_percent_of_the_mean_size": 19.5, "mean_absolute_difference_in_changes_between_members_as_percent_of_their_mean_size": 45.0}}}]}